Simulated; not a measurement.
{"material": "amorphous SiO₂/largely crystalline HfO₂ with an oxide layer of 75% Ba and 25% Nb", "family": "dipole layers between amorphous silica and largely crystalline hafnia", "design": {"dopant": "Nb", "codopant": "Ba", "share": 75}, "added_cations_1e14_per_cm2": {"Ba": 5.44, "Nb": 1.81}, "method": "Learned potentials made this structure. NEP89 quenched the two films, and PET-MAD relaxed them, and then, with every mass set to 25 u, melted the middle of the stack at 5000 K, held it at 3200 K for 4.5 ps, cooled it to 1400 K in 9 ps and then to 100 K, and relaxed it. r²SCAN at 500 eV (PAW, Γ point, dipole correction) then relaxed it for up to 12 steps, towards 0.12 eV/Å. Atoms tagged 0 stayed where the potentials put them, and those tagged 2 moved as one body. The undoped stacks' and crystalline oxides' values were calculated beforehand in the DFT code, with the same PAW files. A threshold shift is the vacuum step of a blank, which is the same stack with a layer of HfO₂, less this stack's.", "check_against_measurements": "This method missed its check: for six elements, differences between mean shifts were 0.32 V off, where 0.25 was allowed and predicting no change gives 0.44. That supports a large change's direction, and not its size. The other quantities are unchecked. No measured shift was compared for Ba. No measured shift was compared for Nb.", "limits": "There is no silicon channel, gate metal or fixed charge, and the layer was put at the interface by hand. The potentials have no explicit long-range electrostatics. PET-MAD's energies favour large dipoles more than r²SCAN's do, so it probably exaggerates differences between layers. The slab's free faces can set its gap. The melt's height is fixed by an assumed volume for each oxide, which the added thickness mostly repeats.", "note": "This is one small glass. Its step scatters from glass to glass by 0.6 to 1.2 V, depending on the layer, so only the mean of many is a prediction. A state's shares are as the DFT code divides it among the atoms, and another division would give other shares.", "zero_of_the_shifts": "The blank only adds HfO₂ to HfO₂, which should shift nothing, yet its vacuum step lies 0.26 ± 0.05 V from that of the stack with no layer, for an unknown cause. So the zero of these shifts is unsure by about that much, and those from the blank were mostly more negative than the measured ones.", "threshold_shift_of_all_cells_V": {"mean": -1.18, "standard_error": 0.075, "cells": 127, "mean_from_the_stack_with_no_layer": -0.92}, "r2SCAN": {"vacuum_step_hafnia_less_silica_eV": -0.48, "slab_gap_eV": 3.526, "highest_filled_state_shares": {"O": 0.85, "Si": 0.0, "Hf": 0.0, "Ba": 0.14, "Nb": 0.0}, "lowest_empty_state_shares": {"O": 0.38, "Si": 0.01, "Hf": 0.31, "Ba": 0.01, "Nb": 0.3}, "threshold_shift_V": -1.349, "largest_force_left_eV_per_angstrom": 0.057, "dopants": {"Ba": {"effective_coordination_number": 5.69, "oxygen_bond_angstrom": 2.697, "share_of_its_oxygens_on_Si": 0.52, "share_of_its_oxygens_on_Hf": 0.4}, "Nb": {"effective_coordination_number": 3.98, "oxygen_bond_angstrom": 1.862, "share_of_its_oxygens_on_Si": 0.11, "share_of_its_oxygens_on_Hf": 0.56}}, "Si_O_Si_bridges": 43, "oxygens_on_one_Si": 10, "O_O_bonds": 0}, "structure_from_the_learned_potentials": {"cell_angstrom": [10.5, 10.5, 30.0], "elements": "O O Si O O Si O O O O Si Si O Si O O Si Si Si O Si O O O Si Si O O O O Si Si O O O O Si O O O O O Si O Si Si O Si O O O O Si O O O O O O O O Si O Si Si Si O O Si O O O O O Hf O O O O O O Hf Hf Hf Hf O Hf Hf O O O O O O O Hf O Hf O O O O O O Hf O Hf Hf O O Hf O Hf O O O O O Hf Hf Hf O O Hf O O O Hf O O O Hf Hf O O Hf O O O O Hf Hf O O O Ba O O Ba O Nb Ba O Ba O O O Ba O Ba O Nb O", "tags": "1001110011011110011100101001010001101000000101000011000101100111111101012112212121111221111122222121122112221122212211111111222211122122121122221111111111111111111", "positions_angstrom": [[1.444, 7.253, 10.465], [4.109, 6.675, 7.618], [1.584, 4.051, 8.142], [8.281, 2.371, 12.225], [7.468, 6.692, 13.736], [2.206, 5.834, 10.62], [2.352, 7.379, 5.865], [8.678, 5.124, 7.759], [5.086, 0.059, 10.48], [8.858, 3.468, 9.882], [1.629, 8.667, 6.586], [8.815, 6.471, 12.878], [3.78, 2.877, 16.528], [1.439, 8.704, 9.763], [3.777, 6.218, 10.445], [1.655, 8.47, 8.212], [7.398, 9.168, 8.675], [0.299, 9.669, 16.057], [8.132, 0.895, 12.977], [3.004, 1.599, 10.36], [3.836, 0.393, 6.443], [2.869, 3.189, 7.674], [10.085, 6.45, 13.824], [0.127, 3.354, 7.977], [1.394, 3.999, 12.755], [7.943, 5.652, 6.395], [7.91, 9.407, 5.575], [0.087, 9.379, 10.35], [6.96, 10.434, 7.754], [4.206, 10.229, 13.054], [5.672, 6.67, 8.038], [6.789, 10.482, 6.134], [5.194, 10.15, 5.893], [2.743, 9.595, 10.096], [1.06, 10.473, 14.897], [5.534, 3.272, 6.8], [9.162, 9.211, 11.158], [0.074, 8.82, 6.098], [6.182, 8.06, 8.734], [6.534, 6.389, 6.707], [7.602, 4.289, 5.522], [2.514, 9.981, 6.191], [3.943, 3.288, 6.444], [6.748, 0.172, 12.506], [9.007, 8.393, 6.3], [5.215, 0.47, 12.095], [3.984, 0.674, 8.049], [2.973, 6.073, 6.612], [8.116, 2.613, 7.425], [3.692, 1.853, 5.69], [0.175, 3.36, 11.901], [1.715, 4.585, 9.703], [9.042, 3.619, 8.273], [3.614, 4.779, 5.79], [7.008, 1.477, 5.489], [5.818, 5.327, 11.791], [8.846, 6.849, 5.748], [1.82, 5.461, 12.16], [8.648, 5.01, 12.055], [8.65, 8.45, 7.899], [5.913, 5.393, 9.006], [3.713, 0.328, 9.641], [1.126, 1.083, 19.636], [9.124, 3.574, 11.483], [3.736, 2.681, 11.312], [5.079, 5.165, 10.42], [8.991, 7.714, 11.744], [4.335, 3.736, 10.266], [7.038, 2.917, 6.259], [7.939, 9.552, 10.139], [1.665, 5.462, 7.364], [2.731, 3.125, 12.485], [0.599, 5.978, 24.504], [4.244, 9.4, 20.816], [2.948, 4.292, 20.313], [8.239, 7.72, 22.496], [5.519, 0.724, 22.691], [0.549, 8.086, 15.878], [8.284, 2.468, 24.45], [1.438, 7.577, 18.823], [0.594, 2.478, 24.51], [5.41, 9.375, 18.853], [2.838, 7.678, 20.361], [0.198, 5.845, 19.246], [5.528, 6.078, 19.263], [0.592, 9.481, 24.511], [6.992, 4.219, 24.077], [8.078, 7.763, 20.318], [8.02, 1.19, 14.546], [9.26, 4.273, 18.927], [6.739, 7.609, 18.693], [6.919, 6.019, 20.718], [8.239, 4.217, 22.492], [8.284, 9.464, 24.456], [5.518, 4.224, 22.687], [1.741, 7.73, 24.082], [0.269, 0.726, 22.694], [0.328, 9.293, 19.196], [2.989, 7.735, 22.495], [3.721, 2.463, 20.758], [6.526, 4.419, 18.749], [8.239, 0.716, 22.498], [5.518, 7.727, 22.689], [9.407, 2.44, 20.802], [2.965, 0.596, 20.307], [0.267, 7.729, 22.695], [4.403, 2.475, 22.976], [6.99, 7.72, 24.08], [1.732, 9.358, 20.606], [6.37, 10.109, 17.197], [1.739, 0.729, 24.085], [8.288, 5.964, 24.45], [9.655, 2.473, 22.979], [4.179, 7.688, 18.745], [5.842, 2.472, 24.504], [3.035, 9.48, 24.455], [6.812, 2.417, 20.497], [4.0, 4.725, 18.626], [7.849, 4.154, 20.357], [7.818, 0.803, 16.62], [10.379, 2.458, 18.912], [5.447, 5.132, 16.158], [10.367, 2.544, 16.841], [7.952, 0.86, 20.445], [2.99, 4.227, 22.491], [3.04, 5.979, 24.446], [3.037, 2.482, 24.453], [9.657, 5.973, 22.978], [0.888, 10.143, 17.512], [1.117, 3.988, 14.345], [4.22, 6.002, 20.856], [9.653, 9.476, 22.982], [6.988, 0.719, 24.082], [6.879, 9.65, 20.216], [5.846, 5.973, 24.501], [4.407, 5.976, 22.973], [9.438, 6.05, 20.84], [0.269, 4.224, 22.693], [1.703, 5.943, 20.646], [9.392, 9.515, 20.756], [1.744, 4.226, 24.08], [4.402, 9.476, 22.98], [5.842, 9.472, 24.508], [2.99, 0.733, 22.498], [5.017, 2.102, 12.148], [6.576, 4.036, 13.903], [3.477, 7.652, 14.491], [9.464, 7.677, 18.843], [3.388, 0.528, 15.649], [9.162, 9.852, 16.203], [10.374, 4.116, 15.843], [5.249, 7.734, 12.876], [8.73, 1.066, 18.538], [1.377, 8.303, 13.375], [6.601, 2.463, 16.628], [9.229, 10.331, 12.355], [3.966, 0.26, 18.612], [2.781, 6.568, 16.463], [1.293, 3.909, 19.243], [8.592, 7.172, 16.156], [8.686, 4.41, 15.41], [5.252, 3.676, 17.216], [0.316, 5.459, 17.056]]}, "structure_after_r2SCAN": {"cell_angstrom": [10.5, 10.5, 30.0], "elements": "O O Si O O Si O O O O Si Si O Si O O Si Si Si O Si O O O Si Si O O O O Si Si O O O O Si O O O O O Si O Si Si O Si O O O O Si O O O O O O O O Si O Si Si Si O O Si O O O O O Hf O O O O O O Hf Hf Hf Hf O Hf Hf O O O O O O O Hf O Hf O O O O O O Hf O Hf Hf O O Hf O Hf O O O O O Hf Hf Hf O O Hf O O O Hf O O O Hf Hf O O Hf O O O O Hf Hf O O O Ba O O Ba O Nb Ba O Ba O O O Ba O Ba O Nb O", "tags": "1001110011011110011100101001010001101000000101000011000101100111111101012112212121111221111122222121122112221122212211111111222211122122121122221111111111111111111", "positions_angstrom": [[1.502, 7.219, 10.466], [4.109, 6.675, 7.618], [1.584, 4.051, 8.142], [8.441, 2.306, 12.184], [7.693, 6.608, 13.723], [2.28, 5.809, 10.607], [2.352, 7.379, 5.865], [8.678, 5.124, 7.759], [5.212, 0.031, 10.379], [8.899, 3.441, 9.872], [1.629, 8.667, 6.586], [8.982, 6.464, 12.763], [4.135, 2.5, 16.452], [1.504, 8.671, 9.764], [3.839, 6.218, 10.429], [1.655, 8.47, 8.212], [7.398, 9.168, 8.675], [0.673, 9.508, 15.933], [8.292, 0.822, 12.92], [3.097, 1.548, 10.363], [3.836, 0.393, 6.443], [2.869, 3.189, 7.674], [10.328, 6.579, 13.566], [0.127, 3.354, 7.977], [1.536, 3.927, 12.711], [7.943, 5.652, 6.395], [7.91, 9.407, 5.575], [0.141, 9.338, 10.296], [6.96, 10.434, 7.754], [4.345, 10.129, 12.901], [5.672, 6.67, 8.038], [6.789, 10.482, 6.134], [5.194, 10.15, 5.893], [2.825, 9.544, 10.087], [1.441, 10.328, 14.794], [5.534, 3.272, 6.8], [9.219, 9.161, 11.086], [0.074, 8.82, 6.098], [6.182, 8.06, 8.734], [6.534, 6.389, 6.707], [7.602, 4.289, 5.522], [2.514, 9.981, 6.191], [3.943, 3.288, 6.444], [6.881, 0.138, 12.462], [9.007, 8.393, 6.3], [5.36, 0.419, 11.998], [3.984, 0.674, 8.049], [2.973, 6.073, 6.612], [8.116, 2.613, 7.425], [3.692, 1.853, 5.69], [0.32, 3.311, 11.834], [1.753, 4.579, 9.692], [9.042, 3.619, 8.273], [3.614, 4.779, 5.79], [7.008, 1.477, 5.489], [5.897, 5.33, 11.783], [8.846, 6.849, 5.748], [1.988, 5.392, 12.148], [8.8, 4.961, 12.018], [8.65, 8.45, 7.899], [5.913, 5.393, 9.006], [3.786, 0.283, 9.631], [1.586, 0.806, 19.53], [9.262, 3.523, 11.451], [3.853, 2.624, 11.297], [5.126, 5.159, 10.432], [8.928, 7.654, 11.576], [4.388, 3.729, 10.274], [7.038, 2.917, 6.259], [7.989, 9.587, 10.105], [1.665, 5.462, 7.364], [2.862, 3.04, 12.48], [1.069, 5.673, 24.351], [4.709, 9.094, 20.658], [3.362, 3.985, 20.179], [8.709, 7.414, 22.342], [5.988, 0.419, 22.538], [0.95, 7.926, 15.757], [8.753, 2.162, 24.297], [1.876, 7.291, 18.685], [1.063, 2.173, 24.356], [5.85, 9.056, 18.718], [3.285, 7.379, 20.216], [0.628, 5.55, 19.125], [5.967, 5.774, 19.111], [1.062, 9.176, 24.358], [7.461, 3.914, 23.924], [8.515, 7.469, 20.173], [8.266, 1.069, 14.486], [9.675, 3.968, 18.79], [7.18, 7.305, 18.538], [7.358, 5.725, 20.561], [8.709, 3.912, 22.339], [8.753, 9.159, 24.303], [5.988, 3.919, 22.534], [2.211, 7.424, 23.928], [0.738, 0.421, 22.54], [0.768, 9.005, 19.08], [3.459, 7.43, 22.342], [4.172, 2.164, 20.594], [6.904, 4.086, 18.633], [8.709, 0.411, 22.344], [5.988, 7.422, 22.536], [9.852, 2.132, 20.653], [3.418, 0.3, 20.161], [0.736, 7.424, 22.542], [4.873, 2.169, 22.823], [7.459, 7.414, 23.927], [2.191, 9.066, 20.467], [6.81, 9.842, 17.083], [2.209, 0.424, 23.932], [8.758, 5.658, 24.297], [10.124, 2.168, 22.826], [4.611, 7.384, 18.586], [6.312, 2.167, 24.351], [3.504, 9.175, 24.302], [7.244, 2.108, 20.394], [4.381, 4.44, 18.495], [8.265, 3.849, 20.214], [8.209, 0.607, 16.544], [10.804, 2.135, 18.794], [5.685, 4.868, 16.048], [10.558, 2.246, 16.716], [8.376, 0.552, 20.323], [3.46, 3.922, 22.338], [3.51, 5.674, 24.292], [3.507, 2.177, 24.3], [10.126, 5.668, 22.825], [1.234, 9.946, 17.41], [1.267, 3.928, 14.294], [4.664, 5.694, 20.704], [10.122, 9.171, 22.829], [7.458, 0.414, 23.929], [7.325, 9.335, 20.077], [6.316, 5.667, 24.348], [4.876, 5.67, 22.82], [9.874, 5.752, 20.696], [0.738, 3.918, 22.54], [2.141, 5.651, 20.507], [9.844, 9.216, 20.621], [2.214, 3.921, 23.926], [4.872, 9.171, 22.827], [6.311, 9.167, 24.355], [3.459, 0.428, 22.345], [5.168, 2.047, 12.071], [6.802, 3.991, 13.836], [3.92, 7.818, 14.641], [9.901, 7.398, 18.712], [3.843, 0.056, 15.633], [9.54, 9.684, 16.01], [10.605, 3.88, 15.83], [5.576, 7.736, 12.884], [9.145, 0.759, 18.438], [1.799, 8.287, 13.29], [6.962, 2.225, 16.578], [9.353, 10.237, 12.305], [4.383, -0.082, 18.454], [3.131, 6.38, 16.378], [1.706, 3.606, 19.106], [8.984, 7.054, 16.055], [8.969, 4.324, 15.331], [5.556, 3.386, 17.104], [0.671, 5.239, 16.96]]}, "run_times": ["melt and quench of 2 cells with the learned potential PET-MAD, 64 runs (163 atoms): 2,901 to 10,385 s each on 4 vCPUs (AMD EPYC, Intel Xeon).", "r²SCAN relaxation, 127 runs (163 atoms): 127 to 1,508 s each on 16 vCPUs (AMD EPYC, Intel Xeon).", "HSE06 single point, 4 runs (163 atoms): 476 to 915 s each on 16 vCPUs (AMD EPYC, Intel Xeon)."]}